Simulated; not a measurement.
{"formula": "BiSb3Te6", "space_group": "R-3m", "property": "core-level shift in X-ray photoemission", "of": {"line": "Te 3d", "reference": "NiTe₂, in space group 164"}, "method": {"name": "r²SCAN without spin–orbit coupling, with a core electron taken out of one atom in a supercell of 80 atoms, and the valence electrons relaxed (ΔSCF). Our own script subtracts the reference crystal's result", "program": "VASP 6.6.1, with our DFT code and pydefect 0.10.1 for a charged supercell's images", "known_error": "In our tests on 31 lines of mostly covalent crystals with a gap and no oxygen or halogen, it missed the measured shifts by 0.3 eV on average, usually too high, and by about 0.9 in diamond, AlN and ZnS, while in ionic oxides most shifts were about 1 eV too high."}, "notes": ["The hole leaves the supercell charged. The screening part includes a correction of +0.05 eV for its periodic images, with the electrons' permittivity of 22.9 to 38.4 that our DFT code gives in r²SCAN.", "Counted from the valence band's top, as the known error's measurements of such crystals are too, a shift tells as much of that top as of the atom's charge. Counted from the Fermi level, as most spectra are, the line would lie higher by up to that top's real distance from the conduction band. The top is r²SCAN's, whose error differs between kinds of state, so a small shift between two crystals with unlike tops may be the functional's.", "If the valence band's top is mainly of the p states of Te, spin–orbit coupling would raise it, and the shift with it, by tenths of an eV.", "The sites of Te are numbered as the structure lists them, and a value without a site is the mean over its atoms.", "A positive shift is a higher binding energy than the reference's. The initial-state part is from the level's depth in the ground state, and the screening part is positive where the hole is screened less well than in the reference. Satellites, vibrations and surfaces are left out.", "The level's depth is from the crystal's own cell, and the screening part from two runs of the supercell with the same settings, with the hole and without. There the hole's atom is a species of its own, and the others may have softer PAW files.", "The reference was calculated at its measured structure.", "The remaining notes are on the crystal's structure and ground state.", "The ground state's band edges weren't searched for again with spin–orbit coupling, so its gap with that may be too wide. The ground state's two gaps alone don't show whether spin–orbit coupling has inverted the bands.", "Without spin–orbit coupling, the gap in r²SCAN+rVV10 of a compound of Pb, Bi or Po can be far wider than the real one, as it is in PbTe and Bi₂Te₃.", "With spin–orbit coupling a gap in r²SCAN+rVV10 is usually too narrow, unless the bands are inverted, so it needn't be nearer the real one than the gap without."], "values": {"binding_energy_from_the_valence_band_top_eV": 572.43, "binding_energy_shift_eV": -0.19, "initial_state_part_eV": -0.45, "screening_part_eV": 0.26, "binding_energy_from_the_valence_band_top_by_site_eV": {"Te1": 572.38, "Te2": 572.48, "Te3": 572.35, "Te4": 572.46}, "binding_energy_shift_by_site_eV": {"Te1": -0.24, "Te2": -0.14, "Te3": -0.27, "Te4": -0.16}, "initial_state_part_by_site_eV": {"Te1": -0.55, "Te2": -0.34, "Te3": -0.61, "Te4": -0.39}, "screening_part_by_site_eV": {"Te1": 0.31, "Te2": 0.21, "Te3": 0.34, "Te4": 0.24}, "counted_from": "the valence band's top", "reference_counted_from": "the Fermi level"}, "structure": {"cell": {"a": 8.628, "c": 31.106}, "sites": [["Bi", "6c", 0, 0, 0.3984], ["Sb", "18h", 0.1659, 0.8341, 0.9363], ["Te", "3a", 0, 0, 0], ["Te", "6c", 0, 0, 0.2162], ["Te", "9e", 0.5, 0, 0], ["Te", "18h", 0.1621, 0.8379, 0.1192]], "relaxed_in": "r²SCAN+rVV10", "starting_structure": "an ordered model of a disordered alloy, made by putting other elements into a structure from the Materials Project or the Crystallography Open Database and relaxing it with the learned potential PET-OMat"}, "ground_state": {"method": "r²SCAN+rVV10", "program": "our DFT code", "energy_above_hull_meV_per_atom": 0, "magnetic_order": "none"}, "run_times": {"this_property": ["Our DFT code, r²SCAN DFPT permittivity and Born charges with their ground state (20 atoms, 4×4×4 k-mesh, 7×7×7 k-mesh for the density and further k-points of its own for the field's response): 8.6 min on 16 vCPUs (AMD EPYC).", "pydefect, image-charge correction: 2 s on 4 vCPUs (AMD EPYC).", "Its runs, timed or not, include those on its reference."]}}